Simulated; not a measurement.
{"formula": "BaZnMnF7", "space_group": "P2_1/c", "property": "magnetic ground state among collinear orders", "method": {"name": "r²SCAN+U (U = 1.7 eV on Mn)", "program": "dft", "known_error": "On oxides and halides with a U in our tests, it told rightly whether a magnet has a net moment or is an antiferromagnet in 158 of 184, missed measured ordered moments by 0.3 μB on average, and gave an order to 10 of 11 that really have none. Its competing phases and elements may have used any of our builds. Put on one zero, their energies agreed within 0.13 meV per atom in nine of ten, but about one magnetic run in fifty ended in another state."}, "notes": ["The moments are spins alone, and a site's is that within a sphere whose radius is about 0.4 of its atom's shortest bond.", "A label such as F1 counts that element's sites, in the structure's order.", "In our tests on five chlorides and bromides, the gap in r²SCAN with a U was up to 1.5 eV too narrow. We have tested no fluoride, whose gap may be several eV too narrow."], "caution": "Some of these results are doubtful; see the notes after them.", "values": {"magnetic_order": "ferromagnetic", "kind_of_order_is_decided_in_this_method": false, "net_moment_μB_per_formula_unit": 4.0, "magnetisation_T": 0.35, "site_moments_μB": {"Mn": 3.25, "F1": 0.05, "F5": 0.05}, "list_of_orders": [{"order": "parallel spins", "energy_meV_per_magnetic_atom": 0}, {"order": "spins opposed in all of the Mn–Mn pairs at 4.86 Å, none at 5.33 Å and none at 5.45 Å", "energy_meV_per_magnetic_atom": 0.1}, {"order": "spins opposed in all of the Mn–Mn pairs at 4.86 Å, all at 5.33 Å and all at 5.45 Å", "energy_meV_per_magnetic_atom": 0.1}, {"order": "spins opposed in none of the Mn–Mn pairs at 4.86 Å, none at 5.33 Å and half at 5.45 Å", "energy_meV_per_magnetic_atom": 0.3}]}, "structure": {"cell": {"a": 5.715, "b": 9.846, "c": 9.446, "beta": 93.96}, "sites": [["Ba", "4e", 0.2293, 0.1863, 0.4985], ["Zn", "4e", 0.193, 0.5986, 0.3112], ["Mn", "4e", 0.3086, 0.6115, 0.6904], ["F", "4e", 0.0198, 0.7213, 0.7585], ["F", "4e", 0.1157, 0.5396, 0.1207], ["F", "4e", 0.1386, 0.0451, 0.1325], ["F", "4e", 0.239, 0.6886, 0.5116], ["F", "4e", 0.3685, 0.0606, 0.8797], ["F", "4e", 0.3893, 0.5405, 0.8643], ["F", "4e", 0.471, 0.7234, 0.2532]], "relaxed_in": "r²SCAN+U (U = 1.7 eV on Mn)", "starting_structure": "a calculated one from the Materials Project"}, "ground_state": {"method": "r²SCAN+U", "program": "dft", "energy_above_hull_meV_per_atom": 7}, "notes_on_the_results": {"notes": ["By their coarse meshes of k-points, the list's energies can be several meV off.", "The lowest orders that were compared lie within 1 meV per magnetic atom of each other, so in this method the crystal would order only below about 10 K, if at all, unless other pairs of spins couple more strongly.", "The magnetic order is undecided, since the lowest states are too close to rank with confidence. One of them has opposed spins and no net moment, and the values are for another.", "This is the lowest state found from 13 collinear starts. The list's distances and energies, per Mn, are from rougher runs with fewer k-points, on the structure relaxed from parallel spins. The gap depends on the order: in r²SCAN+U and on the same k-points, another state, with opposed spins and no net moment, has a gap that is 0.09 eV wider. In the rougher runs, an opposed order at +0.5 meV per Mn has a gap in r²SCAN+U that is 0.18 eV wider than parallel spins'. The list leaves out further states, from +0.3 up.", "The electrons with a U may settle in several states, and this is the lowest that a search found in this cell."]}}